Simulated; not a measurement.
{"formula": "Li2AgNpO6", "space_group": "C2/m", "property": "orbital make-up of the electronic states", "method": {"name": "r²SCAN, with Löwdin's projections of the states", "program": "our DFT code", "known_error": "In our tests on 61 crystals, our DFT code and VASP agreed within 0.05 eV on a centre and 1 point on a share nine times in ten, but another choice of orbitals often changes a share by 10 to 60% of itself, and typically moves a centre by 0.1 eV, or by 0.3 for an early metal's d and 0.7 for a metal's p."}, "notes": ["Our DFT code projects the states on free atoms' orbitals, made orthogonal by Löwdin's method, and our own script averages over energy, so counts and shares are approximate.", "A shell's centre is the mean energy of the middle 80% of its filled states, over all its element's atoms, and its marks are the means around their 10% and 90% points. Its count includes its share of the bonds, so a formally empty shell has one too.", "What a shell has below the lowest energy that is counted, as in the 2s bands of N, O and F, is left out, so its count can be short.", "Energies are from the valence-band top, and states are counted down to −12 eV. A shell may have gaps between its marks, so its centre is a mean and needn't be a level. Weight in a distant band can pull a mark far out, and the centre too.", "In reality the 5f states of Np are much changed by spin–orbit coupling and by correlation, which are left out, so their figures are only a rough guide.", "The shares of the highest filled and the lowest empty state are means over any states that are degenerate with them. Those within 0.3 eV can differ, since a flatter band nearby can outweigh that state.", "The rest of the states lies in shells that aren't named, such as most elements' outer s, or in no orbital, as between the atoms. Most metals' empty p shells aren't projected on, so their neighbours' counts and shares take in part of that weight.", "The d shell of Np is wide enough to take in part of the neighbours' states, so its weight in the filled states can be too high.", "The remaining notes are on the crystal's structure and ground state.", "Where empty 5f levels set the gap, that in r²SCAN can be far narrower than a hybrid functional's, and we haven't tested it against measurement."], "caution": "Some of these results are doubtful; see the notes after them.", "values": {"filled_shells": {"Ag 4d": {"electrons_per_atom": 9.0, "centre_eV": -4.08, "lower_mark_eV": -5.7, "upper_mark_eV": -1.4}, "Np 6d": {"electrons_per_atom": 1.8, "centre_eV": -3.67, "lower_mark_eV": -5.3, "upper_mark_eV": -2.1}, "Np 5f": {"electrons_per_atom": 3.5, "centre_eV": -2.36, "lower_mark_eV": -3.7, "upper_mark_eV": -0.9}, "O 2p": {"electrons_per_atom": 4.6, "centre_eV": -2.44, "lower_mark_eV": -4.8, "upper_mark_eV": -0.6}}, "shares_within_0.3_eV_of_the_valence_band_top_percent": {"O 2p": 79, "Np 5f": 8, "Ag 4d": 7, "the rest": 5}, "shares_within_0.3_eV_of_the_conduction_band_bottom_percent": {"Np 5f": 60, "O 2p": 18, "Ag 4d": 17, "the rest": 3}, "shares_of_the_highest_filled_state_percent": {"O 2p": 80, "Np 5f": 8, "Ag 4d": 7, "the rest": 6}, "shares_of_the_lowest_empty_state_percent": {"Np 5f": 66, "Ag 4d": 18, "O 2p": 13, "the rest": 3}}, "structure": {"cell": {"a": 9.939, "b": 5.503, "c": 4.961, "beta": 113.62}, "sites": [["Li", "4i", 0.2574, 0, 0.8629], ["Ag", "2a", 0, 0, 0], ["Np", "2d", 0, 0.5, 0.5], ["O", "4i", 0.3264, 0, 0.5428], ["O", "8j", 0.0969, 0.2418, 0.8401]], "relaxed_in": "r²SCAN", "starting_structure": "a calculated one from the Alexandria database"}, "ground_state": {"method": "r²SCAN", "program": "our DFT code", "energy_above_hull_meV_per_atom": 72, "magnetic_order": "none"}, "run_times": {"this_property": ["Our DFT code, r²SCAN single point with density of states (10 atoms, 7×7×7 k-mesh, 12×12×12 k-mesh for the density of states): 35 s on 16 vCPUs (Intel Xeon)."]}}